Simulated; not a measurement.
{"formula": "K6MnTe4", "space_group": "P6_3mc", "property": "lattice thermal conductivity", "of": {"temperature_K": 300}, "method": {"name": "the phonons' Boltzmann equation with three-phonon, four-phonon and isotope scattering but none by spins, and wave-like tunnelling between branches, on forces from r²SCAN+rVV10", "program": "The DFT code, phono3py 4.13 and FourPhonon 1.3, with our own scripts for the force constants", "known_error": "In our test of r²SCAN near 300 K on 44 crystals that are bonded in three dimensions, it lay typically 13% above single crystals' measured values and 50% above polycrystals', and one in ten was off by a factor of 2. None of those was a metal or a magnet, or held hydrogen."}, "notes": ["The conductivity is a mean over directions, for the perfect lattice as it is at 0 K, whether or not that survives to this temperature.", "The force constants were fitted to the forces in 64 randomly displaced supercells, with Born charges found by perturbation theory with PBEsol+U, on the crystal as relaxed in that, with a U of 3.9 eV on Mn.", "The forces are those of the antiferromagnetic state that was calculated, at 0 K. Heat that the spins carry is left out, and so is their scattering of phonons. That scattering would lower the lattice's part, above all where the spins are disordered. In our test at 300 K, MnF₂, MnO and MnTe, and NiO and Fe₂O₃ with a U, came out at 0.7 to 1.4 times their measured conductivities, but Cr₂O₃ at 3.4 times.", "The strongest bonds set the cubic forces' share, which says little of a loosely held atom.", "The carriers' medians are weighted by the heat that each mode carries, and that of the free path needn't be the product of the other two. These medians follow whichever modes still carry the heat, so more scattering can raise them.", "Branches are counted from the lowest at each wavevector.", "The phonons' mesh has 441 wavevectors, and a listed mode's share of the heat is that of all its equivalent wavevectors together. The modes nearest Γ also stand for the longer waves that the mesh misses, so their shares, and those of the lowest frequencies, depend on the mesh.", "Tunnelling between branches is in the conductivity, and is left out of the shares of the heat and of the medians.", "An element's sites are numbered in the order in which the structure lists them.", "The heat capacity and the diffusivity too are the vibrations' alone.", "Wavevectors q are in the reciprocal axes of the conventional cell.", "The values leave out spin–orbit coupling.", "The remaining notes are on the crystal's structure and ground state.", "Without a U, the gap in r²SCAN+rVV10 of a compound with moments on an open d shell can be several times too narrow.", "r²SCAN+rVV10 can choose the wrong magnetic order, or give one to a crystal that really has none."], "structure": {"cell": {"a": 10.932, "c": 8.241}, "sites": [["K", "6c", 0.1481, 0.8519, 0], ["K", "6c", 0.4767, 0.5233, 0.3123], ["Mn", "2b", "1/3", "2/3", 0.6938], ["Te", "2b", "1/3", "2/3", 0.0299], ["Te", "6c", 0.194, 0.806, 0.5916]], "relaxed_in": "r²SCAN+rVV10", "starting_structure": "a measured one from the Crystallography Open Database"}, "values": {"conductivity_W_per_m_K": 0.67, "conductivity_by_axis_W_per_m_K": {"a": 0.67, "b": 0.67, "c": 0.68}, "isotopically_pure_conductivity_W_per_m_K": 0.68, "conductivity_in_100_nm_grains_W_per_m_K": 0.54, "conductivity_by_axis_within_one_100_nm_grain_W_per_m_K": {"a": 0.53, "b": 0.53, "c": 0.55}, "frequency_below_which_heat_is_carried_in_100_nm_grains_cm-1": {"50%": 28, "90%": 72}, "percent_of_heat_by_the_lowest_three_branches_in_100_nm_grains": 59, "lattice_thermal_diffusivity_mm2_per_s": 0.64, "isochoric_heat_capacity_MJ_per_m3_K": 1.05, "heat_carriers": {"median_free_path_nm": 21, "median_speed_km_per_s": 1.4, "median_lifetime_ps": 12, "percent_of_heat_capacity_that_carries_half_the_heat": 0.74}, "frequency_below_which_heat_is_carried_cm-1": {"50%": 23, "90%": 63}, "percent_of_heat_by_frequency_cm-1": {"0 to 10": 12, "10 to 20": 26, "20 to 30": 26, "30 to 40": 11, "40 to 50": 8, "50 to 60": 5, "60 to 70": 3, "70 to 80": 2, "80 to 90": 1, "over 90": 5}, "percent_of_heat_by_branch": {"1": 22, "2": 18, "3": 28, "4": 3, "5": 4, "6": 3, "7 to 66": 23}, "modes_that_carry_the_most_heat": [{"branch": 3, "at": "q = (1/7, 0, 0)", "equivalent_wavevectors": 6, "frequency_cm-1": 16, "speed_km_per_s": 3.2, "lifetime_ps": 33, "percent_of_heat": 7.2}, {"branch": 3, "at": "q = (1/7, 0, 1/9)", "equivalent_wavevectors": 12, "frequency_cm-1": 20, "speed_km_per_s": 2.9, "lifetime_ps": 21, "percent_of_heat": 6.4}, {"branch": 1, "at": "q = (1/7, 0, 1/9)", "equivalent_wavevectors": 12, "frequency_cm-1": 9, "speed_km_per_s": 1.4, "lifetime_ps": 51, "percent_of_heat": 3.6}, {"branch": 1, "at": "q = (1/7, 0, 0)", "equivalent_wavevectors": 6, "frequency_cm-1": 8, "speed_km_per_s": 1.6, "lifetime_ps": 58, "percent_of_heat": 3.4}, {"branch": 3, "at": "q = (0, 0, 1/9)", "equivalent_wavevectors": 2, "frequency_cm-1": 11, "speed_km_per_s": 2.5, "lifetime_ps": 74, "percent_of_heat": 3.1}, {"branch": 2, "at": "q = (1/7, 0, 1/9)", "equivalent_wavevectors": 12, "frequency_cm-1": 11, "speed_km_per_s": 1.6, "lifetime_ps": 28, "percent_of_heat": 2.8}, {"branch": 2, "at": "q = (1/7, 0, 0)", "equivalent_wavevectors": 6, "frequency_cm-1": 9, "speed_km_per_s": 1.7, "lifetime_ps": 38, "percent_of_heat": 2.4}, {"branch": 3, "at": "q = (1/7, 1/7, 1/9)", "equivalent_wavevectors": 12, "frequency_cm-1": 29, "speed_km_per_s": 2.5, "lifetime_ps": 11, "percent_of_heat": 2.1}], "heat_capacity_weighted_anharmonic_linewidth_percent_of_frequency": 3.2, "cubic_forces_at_classical_thermal_displacements_percent_of_harmonic": 27, "four_phonon_percent_of_heat_carrying_phonons_scattering": 10, "tunnelling_percent_of_conductivity": 17}, "ground_state": {"method": "r²SCAN+rVV10", "program": "dft", "energy_above_hull_meV_per_atom": 0, "magnetic_order": "antiferromagnetic"}, "notes_on_the_results": {"notes": ["The conductivity would be 9% higher without four-phonon scattering, and unchanged in the relaxation-time approximation.", "Our own correction for the longest sound waves, which phono3py's mesh samples poorly, gives 11% of the conductivity.", "The grains' walls are taken to scatter every phonon. The conductivity in grains includes 0.12 W/(m K) of tunnelling, which was calculated again with the walls' scattering added to the modes' widths. The values by axis within one grain include tunnelling.", "Tunnelling isn't calculated again for the mean values without four-phonon scattering and with one isotope of each element, but is held at 0.12 W/(m K).", "By the fitted force constants, the lowest optical mode at Γ is 41 cm⁻¹, moving the atoms mostly perpendicular to c, with 68% of its kinetic energy on Te (52% on Te1 and 16% on Te2) and 30% on K (21% on K1); and the lowest mode of the waves that double the cell, at M, is 24 cm⁻¹, moving the atoms mostly perpendicular to c, with 66% of its kinetic energy on Te (45% on Te2 and 21% on Te1) and 26% on K (14% on K1 and 12% on K2). Under 40 cm⁻¹ the fit can be off by tens of cm⁻¹, and can hide a weak instability. A mode can be low because its atoms are heavy, so these shares needn't show which atom is held most loosely.", "A separate calculation of its harmonic spectrum, by frozen waves, found no imaginary mode at its own wavevectors.", "The remaining notes are on the crystal's structure and ground state.", "The spins lie 7.5 Å or more apart and hardly couple, so they would be paramagnetic at all but the lowest temperatures."]}, "run_times": {"this_property": ["Drawing of randomly displaced supercells: 2 s on 4 vCPUs (AMD EPYC).", "r²SCAN+rVV10 single point, 68 runs (spin-polarised): from 23 s (88 atoms, 2 k-points) to 5.2 min (110 atoms, 12 k-points) on 16 vCPUs (AMD EPYC), summing to 82 min.", "PBEsol+U single point (22 atoms, 3×3×3 k-mesh, spin-polarised): 46 s on 4 vCPUs (AMD EPYC).", "PBEsol+U relaxation, 2 runs (22 atoms, spin-polarised): 35 s (3×3×3 k-mesh, 6 steps) and 38 s (80 k-points, 2 steps) on 16 vCPUs (AMD EPYC).", "PBEsol+U single point with band energies, 2 runs (22 atoms, 80 k-points, spin-polarised): 34 s (bands at 5 k-points) and 60 s (bands at 33 k-points) on 16 vCPUs (AMD EPYC).", "PBEsol+U DFPT permittivity and Born charges with their ground state (22 atoms, 36 k-points, further k-points of its own for the field's response, spin-polarised): 2.7 min on 16 vCPUs (AMD EPYC).", "phono3py and FourPhonon, phonon Boltzmann transport with three-phonon scattering and randomly sampled four-phonon processes, after a fit of force constants to given forces (22 atoms, 441 three-phonon q-points): 3.6 min on 16 vCPUs (AMD EPYC).", "Together these used 24 vCPU-hours."]}}